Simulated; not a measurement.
{"formula": "NdCrS3", "space_group": "Pnma", "property": "band gap and magnetic moments under pressure", "method": {"name": "r²SCAN, from cells of slightly less and more volume with the shape and atoms relaxed, at 0 K", "program": "our DFT code", "known_error": "In our tests of r²SCAN on nine mostly stiff crystals without moments, the gap's dE/d ln V was on average 1.0 eV from the measured one and its dE/dP 7 meV per GPa, though a soft crystal's error per GPa can be many times that, and those tests say nothing of a magnet's slopes; none of those tests used our PAW files with 4f in the core."}, "notes": ["With 4f held in the core, the band edges are those of the other electrons, and the real crystal may have a 4f level between them.", "The remaining notes are on the crystal's structure and ground state.", "The measured crystal that matches it was made under high pressure, and may be only metastable at normal pressure.", "Nd is calculated as trivalent, with its 4f electrons held in the core, so their moment and levels are left out. Its PAW file is pslibrary's, regenerated with an added f projector that was set by agreement with VASP.", "r²SCAN can choose the wrong magnetic order, or give one to a crystal that really has none."], "caution": "Some of these results are doubtful; see the notes after them.", "values": {"gap_slope_with_pressure_meV_per_GPa": -8.1, "gap_slope_with_log_volume_eV": 0.76, "least_direct_gap_slope_with_log_volume_eV": 0.76, "log_moment_slope_with_log_volume": 0.31, "hydrostatic_bulk_modulus_GPa": 93.6}, "structure": {"cell": {"a": 7.729, "b": 3.777, "c": 13.154}, "sites": [["Nd", "4c", 0.0907, 0.25, 0.171], ["Cr", "4c", 0.3452, 0.25, 0.9484], ["S", "4c", 0.1955, 0.25, 0.7899], ["S", "4c", 0.3374, 0.25, 0.5047], ["S", "4c", 0.4831, 0.25, 0.1097]], "relaxed_in": "r²SCAN", "starting_structure": "a measured one from the Crystallography Open Database"}, "ground_state": {"method": "r²SCAN", "program": "our DFT code", "energy_above_hull_meV_per_atom": 0, "band_gap_eV": 0.61, "magnetic_order_without_4f_moments": "antiferromagnetic"}, "notes_on_the_results": {"notes": ["With 2% less and more volume (steps of 0.02 in ln V), and the shape and atoms relaxed, in the same magnetic order, the pressure changes by +1.96 and −1.78 GPa, which is a bulk modulus of 93.6 GPa. Each 1% of volume changes a by 0.44%, b by 0.30% and c by 0.26%.", "The r²SCAN gap changes by −17 meV when squeezed and by +13 meV when stretched, so dE/d ln V is 0.76 eV and dE/dP is −8.1 meV per GPa.", "The gap stays direct, so the least direct gap has nearly the same slope.", "The integral of the spin density's size, which is 0.68 μB per atom, changes by −0.63% when squeezed and by +0.62% when stretched, so d ln m/d ln V is 0.31.", "A slope of under 1 eV in the volume is within the method's error, so even its sign is unsure.", "The remaining notes are on the crystal's structure and ground state.", "Against the structure on which the magnetic orders were first compared, the lowest one's relaxation strains the crystal by up to 1.1% and shifts atoms by up to 0.05 Å.", "Without a U, the gap in r²SCAN of a compound with moments on an open d shell can be several times too narrow."]}, "run_times": {"this_property": ["Our DFT code, r²SCAN relaxation in a fixed cell, 8 runs (20 atoms, 120 k-points, spin-polarised): from 57 s (2 steps) to 1.8 min (3 steps) on 16 vCPUs (AMD EPYC), summing to 11 min.", "Our DFT code, r²SCAN single point with band energies, 3 runs (20 atoms, 120 k-points, bands at 39 k-points, spin-polarised): 38 to 41 s each on 16 vCPUs (AMD EPYC), summing to 2.0 min.", "Together these used 3.5 vCPU-hours."]}}